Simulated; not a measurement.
{"formula": "RbCaFe4As4", "space_group": "P4/mmm", "property": "shifts of the vibrations at Γ with pressure", "method": {"name": "harmonic modes at Γ, from force constants by displacements in r²SCAN, in cells with 2% less and more volume, with the shape and atoms relaxed, in the same magnetic order", "program": "The DFT code, with our own scripts for the modes and their slopes", "known_error": "In our only test on a metal, Sb, the slope was nearly twice the measured one, while in 14 insulators without moments, half of 62 measured slopes, all under 10 cm⁻¹ per GPa, were met within 0.4."}, "notes": ["A Grüneisen parameter is −d ln ν/d ln V, and a slope is that times the frequency over the bulk modulus, both at zero pressure and 0 K.", "Under 50 cm⁻¹ neither a Grüneisen parameter nor a slope counts as a value, since a small error in the forces can change them much.", "In our tests, two codes' Grüneisen parameters differed by up to 0.15 for lines above 170 cm⁻¹, and mostly by up to 0.4 for those from 90 to 150, and none under 90 was compared. For a line near 90 cm⁻¹ that pressure softens fast, they were −5.9 and −4.4.", "In our tests on 20 non-magnetic metals in r²SCAN, 1.5 times the k-points along each axis changed the highest line's Grüneisen parameter by 3% or less in 18, and by 10 and 14% in the other two.", "The magnetic order lowers the symmetry, and so splits some lines. Their means are given.", "The k-points can move a metal's low modes far: in our tests a denser mesh raised one by half in one metal, and made a large imaginary one real in another.", "The remaining notes are on the crystal's structure and ground state.", "r²SCAN puts the magnetic metals Cr, Fe and Co too low in energy beside many of their compounds, so one that has been made can seem unstable, most of all where that element is among its competing phases.", "In square sheets of Fe in tetrahedra, r²SCAN gives moments that are too large, and often a gap. Real crystals with such sheets are mostly metals, with smaller moments or, as in FeSe and LiFeAs, no magnetic order.", "r²SCAN can give a metal moments that are too large, or that the real one lacks, and can choose the wrong order."], "caution": "Some of these results are doubtful; see the notes after them.", "structure": {"cell": {"a": 3.911, "c": 13.468}, "sites": [["Rb", "1a", 0, 0, 0], ["Ca", "1d", 0.5, 0.5, 0.5], ["Fe", "4i", 0, 0.5, 0.272], ["As", "2g", 0, 0, 0.3804], ["As", "2h", 0.5, 0.5, 0.1669]], "relaxed_in": "r²SCAN", "starting_structure": "a calculated one from the Materials Project"}, "values": {"highest_mode_slope_cm-1_per_GPa": 4.5, "highest_mode_gruneisen_parameter": 0.76, "least_gruneisen_parameter_of_modes_from_50_cm-1": 0.58, "modes": [{"frequency_cm-1": 34, "symmetry": "Eg", "allowed_in": "Raman", "gruneisen_parameter": null, "slope_cm-1_per_GPa": null, "kinetic_energy_and_motion": "As 56%, Fe 44%"}, {"frequency_cm-1": 64, "symmetry": "Eu", "allowed_in": "infrared", "gruneisen_parameter": 2.7, "slope_cm-1_per_GPa": 3.8, "kinetic_energy_and_motion": "Rb 73%"}, {"frequency_cm-1": 70, "symmetry": "A1g", "allowed_in": "Raman", "gruneisen_parameter": 1.3, "slope_cm-1_per_GPa": 2.0, "kinetic_energy_and_motion": "As 54%, Fe 46%"}, {"frequency_cm-1": 82, "symmetry": "A2u", "allowed_in": "infrared", "gruneisen_parameter": 3.3, "slope_cm-1_per_GPa": 6.0, "kinetic_energy_and_motion": "Rb 82%"}, {"frequency_cm-1": 94, "symmetry": "Eu", "allowed_in": "infrared", "gruneisen_parameter": 1.8, "slope_cm-1_per_GPa": 3.7, "kinetic_energy_and_motion": "As 47%, Fe 25%, Ca 15%"}, {"frequency_cm-1": 96, "symmetry": "Eg", "allowed_in": "Raman", "gruneisen_parameter": 1.3, "slope_cm-1_per_GPa": 2.8, "kinetic_energy_and_motion": "As 67%, Fe 33%"}, {"frequency_cm-1": 115, "symmetry": "A2u", "allowed_in": "infrared", "gruneisen_parameter": 2.7, "slope_cm-1_per_GPa": 6.7, "kinetic_energy_and_motion": "Ca 84%"}, {"frequency_cm-1": 119, "symmetry": "Eu", "allowed_in": "infrared", "gruneisen_parameter": 3.1, "slope_cm-1_per_GPa": 8.0, "kinetic_energy_and_motion": "Ca 72%"}, {"frequency_cm-1": 167, "symmetry": "A2u", "allowed_in": "infrared", "gruneisen_parameter": 1.0, "slope_cm-1_per_GPa": 3.6, "kinetic_energy_and_motion": "As 94%"}, {"frequency_cm-1": 187, "symmetry": "A1g", "allowed_in": "Raman", "gruneisen_parameter": 0.77, "slope_cm-1_per_GPa": 3.2, "kinetic_energy_and_motion": "As 100%"}, {"frequency_cm-1": 192, "symmetry": "B2u", "allowed_in": "neither Raman nor infrared", "gruneisen_parameter": 0.58, "slope_cm-1_per_GPa": 2.4, "kinetic_energy_and_motion": "Fe 100%; stretches Fe–As"}, {"frequency_cm-1": 198, "symmetry": "B1g", "allowed_in": "Raman", "gruneisen_parameter": 0.77, "slope_cm-1_per_GPa": 3.4, "kinetic_energy_and_motion": "Fe 100%; stretches Fe–As"}, {"frequency_cm-1": 233, "symmetry": "Eg", "allowed_in": "Raman", "gruneisen_parameter": 1.02, "slope_cm-1_per_GPa": 5.2, "kinetic_energy_and_motion": "Fe 58%, As 42%; stretches Fe–As"}, {"frequency_cm-1": 235, "symmetry": "Eu", "allowed_in": "infrared", "gruneisen_parameter": 0.99, "slope_cm-1_per_GPa": 5.1, "kinetic_energy_and_motion": "Fe 55%, As 44%; stretches Fe–As"}, {"frequency_cm-1": 250, "symmetry": "Eg", "allowed_in": "Raman", "gruneisen_parameter": 1.07, "slope_cm-1_per_GPa": 5.9, "kinetic_energy_and_motion": "Fe 64%, As 36%; stretches Fe–As"}, {"frequency_cm-1": 250, "symmetry": "Eu", "allowed_in": "infrared", "gruneisen_parameter": 1.11, "slope_cm-1_per_GPa": 6.1, "kinetic_energy_and_motion": "Fe 64%, As 36%; stretches Fe–As"}, {"frequency_cm-1": 266, "symmetry": "A2u", "allowed_in": "infrared", "gruneisen_parameter": 0.72, "slope_cm-1_per_GPa": 4.2, "kinetic_energy_and_motion": "Fe 58%, As 42%; stretches Fe–As"}, {"frequency_cm-1": 272, "symmetry": "A1g", "allowed_in": "Raman", "gruneisen_parameter": 0.76, "slope_cm-1_per_GPa": 4.5, "kinetic_energy_and_motion": "Fe 54%, As 46%; stretches Fe–As"}], "bulk_modulus_GPa": 46, "percent_change_of_axes_for_1_percent_of_volume": {"a": 0.25, "c": 0.49}}, "ground_state": {"method": "r²SCAN", "program": "dft", "energy_above_hull_meV_per_atom": 25, "magnetic_order": "antiferromagnetic"}, "notes_on_the_results": {"notes": ["In frozen waves, with the same functional and other k-points, the mode nearest to the one at 94 cm⁻¹ lies at 105, so that frequency is doubtful.", "If it's really a metal, free electrons largely hide the infrared lines.", "Its harmonic spectrum, by frozen waves, has a mode of 53i cm⁻¹ at Z, so the crystal may distort at 0 K, and all of this is for the undistorted structure. r²SCAN can invent an imaginary mode in a magnetic metal: in our test it gave a stable ferromagnet (hcp Co) a large one, in two programs.", "The remaining notes are on the crystal's structure and ground state.", "In its magnetic order, a distortion strains the crystal by up to 1.7%, which is averaged out in the structure that is given."]}, "run_times": {"this_property": ["r²SCAN relaxation in a fixed cell, 6 runs (20 atoms, 240 k-points, spin-polarised): from 38 s (1 step) to 96 s (4 steps) on 16 vCPUs (AMD EPYC), summing to 6.5 min.", "r²SCAN finite-difference Γ-point phonons with their ground state, 3 runs (20 atoms, 240 k-points, spin-polarised): 72 min to 2.3 h each on 16 vCPUs, summing to 5.5 h.", "Together these used 89 vCPU-hours."]}}